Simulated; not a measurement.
{"formula": "NpFe2", "space_group": "Fd-3m", "property": "magnetic ground state among collinear orders", "method": {"name": "r²SCAN", "program": "dft", "known_error": "On compounds of Ce, Yb and the actinides in our tests, it told rightly whether a magnet has a net moment or is an antiferromagnet in 29 of 41, and gave moments to 30 of 43 that have no magnetic order."}, "notes": ["The moments are spins alone, and a site's is that within a sphere whose radius is about 0.4 of its atom's shortest bond.", "The values with spin–orbit coupling rest on a further run, with no atom moved and the spins started along c. All the others leave it out.", "Moments that are too large can reverse the polarisation's sign, as they do in iron.", "r²SCAN puts the magnetic metals Cr, Fe and Co too low in energy beside many of their compounds, so one that has been made can seem unstable, most of all where that element is among its competing phases.", "A partly filled 5f shell has several states in r²SCAN, and a calculation can end in one that is up to 0.1 eV per atom above the lowest, with another gap and another ranking of the magnetic orders. In our tests, r²SCAN's volumes for metals with moments on uranium, plutonium or americium ran from 6% too small to 15% too large.", "The moments on neptunium are the spins alone, without the orbital moment, which opposes the spin and is usually as large or larger. The real moments on neptunium, and their order, may be quite different, and in many such metals they vanish.", "In our tests r²SCAN made most magnetic metals' net moments too large, a few by over half. A weak moment can be several times too large, and even a large one may not be real.", "DFT can miss strong correlation in the 5f bands of neptunium, so the real states at the Fermi level may be quite different."], "caution": "Some of these results are doubtful; see the notes after them.", "values": {"magnetic_order": "ferrimagnetic", "kind_of_order_is_decided_in_this_method": true, "net_moment_μB_per_formula_unit": 0.06, "magnetisation_T": 0.016, "site_moments_μB": {"Np": -3.91, "Fe": 2.5}, "spin_polarisation_at_fermi_level_percent": -84, "with_spin_orbit": {"sizes_of_spin_moments_μB": {"Np": 3.7, "Fe": 2.48}, "net_spin_moment_μB_per_formula_unit": 0.22}, "without_it_on_the_same_k_points": {"sizes_of_spin_moments_μB": {"Np": 3.93, "Fe": 2.48}, "net_spin_moment_μB_per_formula_unit": 0.01}, "list_of_orders": [{"order": "the ground state's order (spins opposed in none of the Fe–Fe pairs at 2.56 Å and all of the Fe–Np pairs at 3.00 Å)", "energy_meV_per_magnetic_atom": 0}, {"order": "spins opposed in 1/4 of the Fe–Fe pairs at 2.56 Å and 5/8 of the Fe–Np pairs at 3.00 Å", "energy_meV_per_magnetic_atom": 93}, {"order": "spins opposed in none of the Fe–Fe pairs at 2.56 Å and half of the Fe–Np pairs at 3.00 Å (1.8 to 3.8 μB on Np)", "energy_meV_per_magnetic_atom": 107}]}, "measured": ["The measured magnetic order is ferromagnetic, by magnetisation and neutron diffraction (Aldred et al., Physical Review B, 1975).", "The measured ordered moment of its Np atoms is 1.09 μB, by neutron diffraction, on a polycrystal (quoted by Wilhelm et al., arXiv:1303.2496, 2013). In Np the orbital moment opposes the spin and is often the larger, so the measured moment can't be compared with a calculated spin, and any nearness of the two is chance.", "A real order can be non-collinear, or repeat over a longer distance than any of the few arrangements that are calculated.", "An ordered moment that is measured by neutrons includes the orbital part, and in an antiferromagnet is lowered by zero-point fluctuations of the spins, while a calculated one is the spin within a sphere.", "Measured: ordered moment 0.87 μB (polycrystal, for Np, Mössbauer hyperfine field).", "Measured: ordered moment 1.05 μB (Laves phase, polycrystal, for Fe, 5 K, neutron diffraction).", "Measured: ordered moment 1 μB (powder, for Np, 5 K, polarized neutron diffraction in field).", "Measured: ordered moment 1 μB (Laves phase, polycrystal, for Np, 5 K, neutron diffraction).", "Measured: saturation moment per atom 0.867 μB (cubic Laves phase (MgCu2 type), magnetization).", "Measured: saturation moment per atom 1.127 μB (polycrystal, magnetization)."], "structure": {"origin_choice": 2, "cell": {"a": 7.228}, "sites": [["Np", "8a", 0.125, 0.125, 0.125], ["Fe", "16d", 0.5, 0.5, 0.5]], "relaxed_in": "r²SCAN", "starting_structure": "a calculated one from the Materials Project"}, "ground_state": {"method": "r²SCAN", "program": "dft", "energy_above_hull_meV_per_atom": 16}, "notes_on_the_results": {"notes": ["By their coarse meshes of k-points, the list's energies can be several meV off.", "The polarisation is averaged over about 0.1 eV, and is negative since it favours the minority spin.", "Spins are parallel out to 2.56 Å, and opposed in all of the Fe–Np pairs at 3.00 Å and in none of the Np–Np pairs at 3.13 Å.", "This is the lowest state found from 11 collinear starts. The list's distances and energies, per Np or Fe atom, are from rougher runs with fewer k-points, on the structure relaxed from parallel spins. Some spins of a parallel start turned over by themselves, so there is no relaxed parallel state to compare with. The list leaves out further states, from +127 up."]}}